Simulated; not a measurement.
{"formula": "C12H12Cl2N2O3", "space_group": "P-1", "property": "orbital make-up of the electronic states", "method": {"name": "r²SCAN+rVV10, with Löwdin's projections of the states", "program": "our DFT code", "known_error": "In our tests on 61 crystals, our DFT code and VASP agreed within 0.05 eV on a centre and 1 point on a share nine times in ten, but another choice of orbitals often changes a share by 10 to 60% of itself, and typically moves a centre by 0.1 eV, or by 0.3 for an early metal's d and 0.7 for a metal's p."}, "notes": ["Our DFT code projects the states on free atoms' orbitals, made orthogonal by Löwdin's method, and our own script averages over energy, so counts and shares are approximate.", "A shell's centre is the mean energy of the middle 80% of its filled states, over all its element's atoms, and its marks are the means around their 10% and 90% points. Its count includes its share of the bonds, so a formally empty shell has one too.", "Energies are from the valence-band top, and states are counted down to −12 eV. A shell may have gaps between its marks, so its centre is a mean and needn't be a level. Weight in a distant band can pull a mark far out, and the centre too.", "The shares of the highest filled and the lowest empty state are means over any states that are degenerate with them. Those within 0.3 eV can differ, since a flatter band nearby can outweigh that state.", "The rest of the states lies in shells that aren't named, such as most elements' outer s, or in no orbital, as between the atoms.", "The remaining notes are on the crystal's structure and ground state.", "In a crystal of molecules, the gap in r²SCAN+rVV10 was typically 35 to 45% narrower than by G₀W₀ in our tests."], "caution": "Some of these results are doubtful; see the notes after them.", "values": {"filled_shells": {"C 2p": {"electrons_per_atom": 2.6, "centre_eV": -5.24, "lower_mark_eV": -9.3, "upper_mark_eV": -1.4}, "H 1s": {"electrons_per_atom": 0.7, "centre_eV": -5.71, "lower_mark_eV": -10.1, "upper_mark_eV": -2.8}, "O 2p": {"electrons_per_atom": 4.5, "centre_eV": -4.02, "lower_mark_eV": -8.0, "upper_mark_eV": -0.9}, "N 2p": {"electrons_per_atom": 3.2, "centre_eV": -5.64, "lower_mark_eV": -10.4, "upper_mark_eV": -1.2}, "Cl 3p": {"electrons_per_atom": 5.1, "centre_eV": -3.07, "lower_mark_eV": -6.3, "upper_mark_eV": -1.6}}, "shares_within_0.3_eV_of_the_valence_band_top_percent": {"C 2p": 63, "N 2p": 15, "Cl 3p": 10, "O 2p": 10, "H 1s": 1, "the rest": 1}, "shares_within_0.3_eV_of_the_conduction_band_bottom_percent": {"N 2p": 43, "C 2p": 37, "O 2p": 15, "H 1s": 1, "Cl 3p": 1, "the rest": 3}, "shares_of_the_highest_filled_state_percent": {"C 2p": 65, "N 2p": 15, "Cl 3p": 11, "O 2p": 7, "the rest": 1}, "shares_of_the_lowest_empty_state_percent": {"N 2p": 41, "C 2p": 39, "O 2p": 16, "H 1s": 1, "the rest": 3}}, "structure": {"cell": {"a": 8.481, "b": 9.352, "c": 9.811, "alpha": 118, "beta": 107.84, "gamma": 95.62}, "sites": [["C", "2i", 0.0179, 0.3535, 0.1673], ["C", "2i", 0.0369, 0.7157, 0.7517], ["C", "2i", 0.0527, 0.1854, 0.685], ["C", "2i", 0.0707, 0.3305, 0.4107], ["C", "2i", 0.1322, 0.8962, 0.3748], ["C", "2i", 0.18, 0.4703, 0.2514], ["C", "2i", 0.1919, 0.1829, 0.8175], ["C", "2i", 0.2339, 0.4471, 0.4942], ["C", "2i", 0.2882, 0.5176, 0.4137], ["C", "2i", 0.351, 0.0371, 0.3432], ["C", "2i", 0.3653, 0.0912, 0.2244], ["C", "2i", 0.3732, 0.2703, 0.8512], ["H", "2i", 0.0627, 0.6851, 0.9604], ["H", "2i", 0.1216, 0.8055, 0.5637], ["H", "2i", 0.1609, 0.8104, 0.8161], ["H", "2i", 0.3011, 0.1882, 0.2311], ["H", "2i", 0.316, 0.483, 0.6208], ["H", "2i", 0.308, 0.9848, 0.0948], ["H", "2i", 0.3849, 0.3978, 0.8759], ["H", "2i", 0.3975, 0.1434, 0.4735], ["H", "2i", 0.4138, 0.6091, 0.4765], ["H", "2i", 0.4018, 0.1974, 0.7415], ["H", "2i", 0.4214, 0.9456, 0.3432], ["H", "2i", 0.5016, 0.1402, 0.2549], ["O", "2i", 0.169, 0.9577, 0.2876], ["O", "2i", 0.1687, 0.1118, 0.8891], ["O", "2i", 0.2434, 0.9062, 0.497], ["N", "2i", 0.0075, 0.2564, 0.4854], ["N", "2i", 0.1099, 0.2573, 0.6142], ["Cl", "2i", 0.2501, 0.5587, 0.1516], ["Cl", "2i", 0.4666, 0.718, 0.9736]], "relaxed_in": "r²SCAN+rVV10", "starting_structure": "a measured one from the Crystallography Open Database"}, "ground_state": {"method": "r²SCAN+rVV10", "program": "our DFT code", "energy_above_hull_meV_per_atom": 325, "magnetic_order": "none"}, "notes_on_the_results": {"notes": ["What a shell has below the lowest energy that is counted, as in the 2s bands of N, O and F, is left out, so its count can be short. That limit may run through a band here, so the marks and centres of H 1s and N 2p may depend on it.", "The remaining notes are on the crystal's structure and ground state.", "Its volume ends 8% smaller than in the measured structure from which it began. The calculation leaves out thermal and zero-point expansion."]}, "run_times": {"this_property": ["Our DFT code, r²SCAN+rVV10 single point with density of states (62 atoms, 4×4×4 k-mesh, 7×7×7 k-mesh for the density of states): 2.8 min on 16 vCPUs (AMD EPYC)."]}}